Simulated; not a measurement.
{"formula": "Zr4VSe8", "space_group": "C2/m", "property": "band gap", "method": {"name": "HSE06, without phonons or spin–orbit coupling", "program": "dft", "known_error": "In our tests HSE06 left no gap in two magnets that are measured to have one of about 1 eV or more."}, "notes": ["The calculation keeps the crystal's symmetry, so it could miss a gap that needs orbitals or charges to order, or atoms to pair.", "The remaining notes are on the crystal's structure and ground state.", "Without a U, r²SCAN can turn an insulating sulfide or selenide with moments into a metal, as r²SCAN did GaV₄S₈ in our tests, though most such metals had no gap in HSE06 either.", "r²SCAN can give a metal moments that are too large, or that the real one lacks, and can choose the wrong order."], "values": {"band_gap_eV": 0.0}, "structure": {"cell": {"a": 12.539, "b": 7.535, "c": 8.982, "beta": 133.66}, "sites": [["Zr", "4g", 0, 0.2595, 0], ["Zr", "4i", 0.2588, 0, 0.5063], ["V", "2c", 0, 0, 0.5], ["Se", "4i", 0.0387, 0, 0.828], ["Se", "4i", 0.4513, 0, 0.1654], ["Se", "8j", 0.2031, 0.2455, 0.6681]], "relaxed_in": "r²SCAN", "starting_structure": "a guess, made by putting other elements into another crystal's structure, and relaxing or resizing it with learned potentials"}, "ground_state": {"method": "r²SCAN", "program": "dft", "energy_above_hull_meV_per_atom": 0, "band_gap_eV": 0.0, "magnetic_order": "antiferromagnetic"}, "run_times": {"this_property": ["HSE06 single point with band energies (26 atoms, 24 k-points, bands at 12 k-points, spin-polarised): 3.1 min on 32 vCPUs (Intel Xeon).", "PBEsol+U single point, 2 runs (26 atoms, 4 k-points, spin-polarised): 15 to 24 s each on 4 vCPUs (AMD EPYC).", "PBEsol+U search for the lowest filling of the orbitals (26 atoms, 4 k-points, spin-polarised, light settings): 39 s on 4 vCPUs (AMD EPYC).", "HSE06 single point with band energies (26 atoms, 24 k-points, bands at 12 k-points, spin-polarised): 23 min on 32 vCPUs (Intel Xeon).", "Together these used 14 vCPU-hours."]}}